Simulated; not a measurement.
{"formula": "CsRuCl6", "space_group": "R-3m", "property": "magnetic ordering temperature, exchange couplings and magnons", "method": {"name": "r²SCAN+rVV10 fit to collinear orders' energies, with a classical Monte Carlo", "program": "The DFT code and UppASD 6.0.2", "known_error": "On insulators in our tests, it came within a quarter of the measured ordering temperature for 8 of 17, and was mostly too high."}, "notes": ["The couplings are from the energies of collinear orders, with the relaxed crystal held. 12 runs were made, in cells of up to 32 atoms. The k-meshes have 24 to 50 points.", "The magnons are from linear spin-wave theory without anisotropy.", "The Curie–Weiss temperature is much rougher than an ordering temperature, and can have the wrong sign where couplings compete.", "A coupling's neighbours are the number of such pairs that an atom of its first site has, on average.", "With the same couplings, quantum spins S would have mean-field and Curie–Weiss temperatures (S + 1)/S times as large as these classical ones.", "The remaining notes are on the crystal's structure and ground state.", "Without a U, the gap in r²SCAN+rVV10 of a compound with moments on an open d shell can be several times too narrow.", "r²SCAN+rVV10 can choose the wrong magnetic order, or give one to a crystal that really has none."], "caution": "The crystal's structure or ground state is in some doubt; see the notes after the results.", "values": {"neel_temperature_K": 61, "mean_field_temperature_K": 82, "curie_weiss_temperature_K": -82, "model_keeps_the_order": true, "magnon_bandwidth_meV": 14, "fastest_magnon_speed_km_per_s": 8.2, "mean_spins_with_what_they_induce_μB": {"Ru": 3.0}, "chief_couplings": [{"pair": "Ru–Ru", "distance_Å": 6.18, "neighbours": 6, "spins": "opposed", "J_meV": -3.39}, {"pair": "Ru–Ru", "distance_Å": 8.64, "neighbours": 2, "spins": "opposed", "J_meV": -0.5}]}, "structure": {"cell": {"a": 9.479, "c": 8.641}, "sites": [["Cs", "3a", 0, 0, 0], ["Ru", "3b", 0, 0, 0.5], ["Cl", "18h", 0.1145, 0.8855, 0.6543]], "relaxed_in": "r²SCAN+rVV10", "starting_structure": "a calculated one, made by putting other elements into a structure from the Materials Project or the Crystallography Open Database and relaxing it with the learned potential PET-OMat"}, "ground_state": {"method": "r²SCAN+rVV10", "program": "dft", "energy_above_hull_meV_per_atom": 9, "magnetic_order": "antiferromagnetic"}, "notes_on_the_results": {"notes": ["They are fitted to E = −Σ J e·e over pairs of unit vectors, so a positive J favours parallel spins. There are 3 couplings, out to 8.6 Å, which take in those of longer bonds. Of the couplings, 1 is too small to tell from none, and taken as none. The fit misses the energies by 0.20 meV per spin, where those energies span 21 meV per spin.", "All of one atom's couplings add up to: Ru +21.3 meV. In such a sum each counts as positive where it favours this order. In the model, parallel spins lie 21 meV per spin above this order, with the structure held.", "In the model this order is stable against every small turn, so no spiral, canting or other order lies lower.", "The remaining notes are on the crystal's structure and ground state.", "The ground state leaves out spin–orbit coupling, which is strong on Ru, and can change or remove the moments, and with them the order and any gap."]}, "run_times": {"this_property": ["r²SCAN+rVV10 single point, 12 runs (spin-polarised): from 8 s (16 atoms, 45 k-points) to 37 s (32 atoms, 25 k-points) on 16 vCPUs, summing to 3.2 min.", "UppASD, classical Heisenberg Monte Carlo temperature scan with the model's ground state and spin waves (2 spins and 8 couplings per cell, supercells of some thousands of spins): 16 s on 16 vCPUs (Intel Xeon).", "Together these used 55 vCPU-minutes."]}}